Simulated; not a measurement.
{"film": "amorphous InGaZnO₄", "defect": "an oxygen vacancy", "method": "Plane-wave PAW DFT in VASP 6.6.1, with the potentials In_d, Ga_d_GW, Zn, O and H, at 450 eV, in a periodic amorphous cell of about 72 metal atoms, made self-consistent at the one k-point (¼, ¼, ¼). Each run begins with a rough one in PBEsol, which in a charged cell gives a BRMIX warning, as it starts from neutral atoms. Every run is a single point at a structure that r²SCAN relaxed in our DFT code, in a cell that a learned potential had quenched. A defect's structure is a minimum from a search about one site. It needn't be the lowest there, nor its charge the stable one. The cell has one defect for about 100 O, and a uniform background cancels any charge. Its O are matched to the perfect film's by the least movement, which also names any vacant site, and a distance from the defect is from the nearest of that site and its H. r²SCAN and LAK are meta-GGAs, and HSE06 is a screened hybrid. A quadrupole coupling, as NMR sees it, is C_Q = eQV_zz/h, where V_zz is the largest principal value in size of the electric field gradient at the nucleus, with the atoms at rest and no spin. η is that tensor's asymmetry, from 0 to 1, and near 1 the sign of C_Q means little. Q is 2.85783 for ²H, −25.58 for ¹⁷O, 772 for ¹¹⁵In, 107 for ⁷¹Ga and 122 for ⁶⁷Zn, in mb (Pyykkö, Mol. Phys. 116, 1328, 2018), the last good to 8%. The cores are frozen, so their polarisation is left out. The atoms described are any H, any hydroxyl's O, the nearest metal to any H on metal and, where electrons are trapped, the nearby metal or pair of metals whose spheres gain most s electrons in r²SCAN. Beside an H, those must also match the metals that hold the electrons in our DFT code. If that leaves no O or no metal, the most changed one is added, which is that within 4 Å whose 1s level the defect moves most, up or down. In, Ga and Zn count as bonded to O within 2.65, 2.35 and 2.5 Å, and to H within 2.45, 2.2 and 2.25, and H to O within 1.3.", "film's_making": "The film is modelled by 8 cubic, periodic and stoichiometric cells of 168 atoms, with no surface and no hydrogen of their own. A learned potential cooled each from a melt, at 10 K/ps from 1,900 to 700 K, at no pressure. r²SCAN relaxed the cells to zero pressure, though a cube keeps a shear stress of about 1 GPa, and aged them: it put a vacancy (neutral, and +2) or a proton at each O, or a hydride beside each metal atom, relaxed, undid that and relaxed again, and kept any form that was over 0.04 eV lower with no O–O or metal–metal bond. A wider search can still find lower ones. A sputtered or ALD film isn't made so, and its structure may differ.", "known_errors": "Against PySCF's r²SCAN with all electrons in 11 small molecules, the gradients at In, Ga and Zn were on average 10 to 12% too small with the usual potentials, and 2 to 4% with semicore ones, which free the next s and p shells. With either they were about 4% too small at O, and 3% too large at H. In four cells of amorphous InGaZnO₄, semicore potentials raised In's by 10%, Ga's by 9% and Zn's by 4%. No value here is corrected for that. In five defects' cells with the usual potentials, a cutoff of 600 eV or four k-points moved an element's in r²SCAN by under 1% on average. No larger cell was tried, and no second code has repeated a film.", "lab_check": "Against seven measured couplings of Zn, Ga and O in crystalline oxides and hydroxides, r²SCAN's median miss was 20%, which misses our bar of 15%, LAK's 20% and HSE06's 18%. r²SCAN's were 20 to 26% too small at three Ga, 43% at the one Zn, and up to 17% too large at three O. With semicore potentials, which we tried afterwards, its median miss was 18%. We found none at In or H, or in a film.", "series": "Quadrupole couplings: oxygen vacancies in amorphous InGaZnO₄", "cell": {"name": "cell 3, site 113", "atoms_with_no_defect": "In24 Ga24 Zn24 O96", "side_Å": 12.92, "film's_density_g/cm³": 5.84}, "charge": "0", "metals_about_the_vacant_site_in_the_perfect_film": "InGa2", "atoms_within_4_Å_of_the_defect_or_described_below,_by_their_numbers_in_this_cell,_xyz_in_Å": "the vacant site: 0.00 0.00 0.00; Ga 46: -1.77 -0.09 0.57; In 7: 0.34 -0.04 2.14; O 146: -1.81 1.73 -0.10; O 132: 1.49 -1.66 1.58; O 113: -2.47 -1.10 -0.92; Ga 40: 1.58 -2.50 -0.09; In 16: -0.10 2.98 0.38; O 92: -0.08 -3.06 -0.50; O 102: 0.09 2.13 2.34; O 154: 2.80 -1.50 -0.93; O 73: 1.92 2.78 -0.13; Zn 58: -1.37 -2.66 -1.84; O 134: -2.85 0.59 2.11; O 85: 2.54 0.98 -2.49; O 107: -1.94 1.35 -2.94; Zn 65: 1.67 2.73 -2.17; O 97: -0.13 3.51 -1.75; Zn 51: -3.11 -0.24 -2.50", "about_this_form": ["The film doesn't go back once this defect is undone, so its changes include a lasting rearrangement."], "nuclei": [{"nucleus": "¹⁷O of atom 107", "is": "the most changed O within 4 Å", "neighbours_(and_how_many_O_each_metal_has)": "Ga at 1.84 Å (4 O), Ga at 1.84 Å (4 O), Zn at 2.03 Å (4 O)", "from_the_defect_Å": 3.77, "in_the_perfect_film": "Ga at 1.87 Å (4 O), Ga at 1.93 Å (4 O), Ga at 1.93 Å (4 O)", "moved_from_there_Å": 0.46, "in_the_perfect_film_in_r²SCAN": {"C_Q_MHz": 5.22, "η": 0.27}, "C_Q_MHz": {"r²SCAN": 5.33, "LAK": 4.95, "HSE06": 5.52}, "η": {"r²SCAN": 0.7, "LAK": 0.72, "HSE06": 0.71}}, {"nucleus": "¹¹⁵In of atom 7", "is": "a metal with a share of the trapped electrons", "neighbours": "O at 2.06, 2.10, 2.20 and 2.35 Å; nearest metal Ga at 2.63 Å", "from_the_defect_Å": 2.16, "in_the_perfect_film": "O at 2.07, 2.12, 2.12, 2.21 and 2.24 Å; nearest metal Ga at 3.03 Å", "moved_from_there_Å": 0.54, "s_electrons_gained_in_r²SCAN": 0.12, "in_the_perfect_film_in_r²SCAN": {"C_Q_MHz": 281, "η": 0.21}, "C_Q_MHz": {"r²SCAN": 324, "LAK": 324, "HSE06": 343}, "η": {"r²SCAN": 0.3, "LAK": 0.36, "HSE06": 0.35}}, {"nucleus": "⁷¹Ga of atom 46", "is": "a metal with a share of the trapped electrons", "neighbours": "O at 1.93, 1.94 and 2.00 Å; nearest metal In at 2.63 Å", "from_the_defect_Å": 1.86, "in_the_perfect_film": "O at 1.81, 1.83, 1.84 and 1.93 Å; nearest metal Ga at 3.15 Å", "moved_from_there_Å": 1.64, "s_electrons_gained_in_r²SCAN": 0.1, "in_the_perfect_film_in_r²SCAN": {"C_Q_MHz": 30.0, "η": 0.57}, "C_Q_MHz": {"r²SCAN": 18.9, "LAK": 19.7, "HSE06": 19.6}, "η": {"r²SCAN": 0.86, "LAK": 0.93, "HSE06": 0.89}}], "other_atoms_within_4_Å": {"columns": "the atom (and its neighbours), its distance from the defect in Å, C_Q in MHz in the perfect film in r²SCAN, the same here in r²SCAN, LAK and HSE06, and η here in r²SCAN", "rows": ["O 146 (InGa2) 2.50 4.84 5.02 4.78 5.13 0.20", "O 132 (InGa2) 2.74 5.44 5.01 4.63 5.21 0.27", "O 113 (InGaZn2) 2.86 -3.41 -3.38 -3.22 -3.49 0.16", "Ga 40 (4 O) 2.96 16.4 -26.5 -26.6 -27.5 0.73", "In 16 (5 O) 3.01 168 -83 -81 -87 0.55", "O 92 (InGaZn) 3.10 5.57 5.24 4.94 5.42 0.26", "O 102 (In3Zn) 3.17 1.67 -2.20 -2.09 -2.39 0.15", "O 154 (In2Ga) 3.31 6.27 5.04 4.69 5.22 0.37", "O 73 (InGaZn) 3.38 4.97 -4.56 -4.28 -4.79 0.98", "Zn 58 (4 O) 3.51 18.4 17.6 17.9 17.8 0.32", "O 134 (Ga2Zn, was InGaZn) 3.59 -5.57 5.34 5.05 5.55 0.78", "O 85 (InGaZn) 3.69 4.53 4.00 3.79 4.12 0.67", "Zn 65 (5 O) 3.86 25.9 20.7 21.2 20.9 0.66", "O 97 (InGaZn2) 3.93 -2.04 -2.22 -2.08 -2.33 0.43", "Zn 51 (4 O) 4.00 29.4 30.1 30.7 30.5 0.94"]}, "run_times": ["r²SCAN ground state, with core levels and field gradients, in VASP, 2 runs (167 to 168 atoms): 440 to 934 s each on 16 vCPUs (AMD EPYC).", "LAK ground state, with core levels and field gradients, in VASP (167 atoms): 970 s on 16 vCPUs (AMD EPYC).", "HSE06 ground state, with core levels and field gradients, in VASP (167 atoms): 2,829 s on 16 vCPUs (AMD EPYC)."]}